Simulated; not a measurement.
{"series": "Permittivity and gap: anatase TiO₂ with n times 1 Pb for Ti and 2 F for O, in the lowest arrangement found, stress-free", "what_changes": "the share", "about": "These values are gathered from the members' own records, and the series may have further members that aren't given here. A pair of members is compared in the methods that have both. The methods disagree on it if two put it in opposite orders, each by more than any stated margin, and it's otherwise too close to tell if one is within that margin. Signs are counted likewise. A percentage is null where the mean size is within the margin. Agreement between methods doesn't show that they're right.", "quantities": [{"quantity": "1000 over the mean static permittivity", "methods_and_checks": [{"for": ["n = 0"], "about": "DFT in VASP at 0 K, in small ordered cells, from structures that the learned potential PET-MAD proposed. Each functional has its own relaxations. A ferroelectric cell's permittivity is that of one frozen domain. So a dopant or strain that makes it more polar can lower it here, and yet raise it at room temperature, by bringing the Curie point nearer. No such permittivity has a check against measurements. Of the checks against measurements that bear on such cells, r²SCAN+rVV10 passed 1 and missed 2, as the members' records say."}, {"for": ["n = 1 in 16 formula units, Ti₁₅PbO₃₀F₂", "n = 1 in 8 formula units, Ti₇PbO₁₄F₂"], "about": "DFT in VASP at 0 K, in small ordered cells, from structures that the learned potential PET-MAD proposed. Each functional has its own relaxations. A ferroelectric cell's permittivity is that of one frozen domain. So a dopant or strain that makes it more polar can lower it here, and yet raise it at room temperature, by bringing the Curie point nearer. No such permittivity has a check against measurements. Of the checks against measurements that bear on such cells, r²SCAN+rVV10 passed 1 and missed 3, as the members' records say. It missed the check of changes with doping and alloying. A doped cell is one arrangement in one shape of cell, either of which can decide the sign of a change."}], "members": [{"member": "n = 0", "r²SCAN+rVV10": 21.0, "PBEsol": 19.3, "LDA": 22.4}, {"member": "n = 1 in 16 formula units, Ti₁₅PbO₃₀F₂", "r²SCAN+rVV10": 23.8, "PBEsol": 22.0, "LDA": 26.0}, {"member": "n = 1 in 8 formula units, Ti₇PbO₁₄F₂", "r²SCAN+rVV10": 24.5, "PBEsol": 23.1, "LDA": 27.5}], "agreement": {"margin": 0.4, "all methods": {"on_each_member's_sign": {"agree": 3, "disagree": 0}, "on_each_pair's_order": {"agree": 3, "disagree": 0}}, "PBEsol against r²SCAN+rVV10": {"on_each_member's_sign": {"agree": 3, "disagree": 0}, "on_each_pair's_order": {"agree": 3, "disagree": 0}, "mean_difference": -1.63, "mean_absolute_difference_as_percent_of_the_mean_size": 7.1, "mean_absolute_difference_in_changes_between_members_as_percent_of_their_mean_size": 11.4}, "LDA against r²SCAN+rVV10": {"on_each_member's_sign": {"agree": 3, "disagree": 0}, "on_each_pair's_order": {"agree": 3, "disagree": 0}, "mean_difference": 2.2, "mean_absolute_difference_as_percent_of_the_mean_size": 9.5, "mean_absolute_difference_in_changes_between_members_as_percent_of_their_mean_size": 45.7}}}, {"quantity": "the permittivity between fields of ±1 MV/cm along the most polarisable axis", "methods_and_checks": [{"for": ["n = 0"], "about": "DFT in VASP at 0 K, in small ordered cells, from structures that the learned potential PET-MAD proposed. Each functional has its own relaxations. Of the checks against measurements that bear on such cells, r²SCAN+rVV10 passed none and missed 1, as the members' records say."}, {"for": ["n = 1 in 16 formula units, Ti₁₅PbO₃₀F₂", "n = 1 in 8 formula units, Ti₇PbO₁₄F₂"], "about": "DFT in VASP at 0 K, in small ordered cells, from structures that the learned potential PET-MAD proposed. Each functional has its own relaxations. Of the checks against measurements that bear on such cells, r²SCAN+rVV10 passed none and missed 1, as the members' records say. A doped cell is one arrangement in one shape of cell, either of which can decide the sign of a change."}], "members": [{"member": "n = 0", "r²SCAN+rVV10": 57.3, "PBEsol": 62.6, "LDA": 53.1}, {"member": "n = 1 in 16 formula units, Ti₁₅PbO₃₀F₂", "r²SCAN+rVV10": 49.3, "PBEsol": 53.4, "LDA": 44.5}, {"member": "n = 1 in 8 formula units, Ti₇PbO₁₄F₂", "r²SCAN+rVV10": 47.2, "PBEsol": 50.8, "LDA": 41.8}], "agreement": {"margin": 1.6, "all methods": {"on_each_member's_sign": {"agree": 3, "disagree": 0}, "on_each_pair's_order": {"agree": 3, "disagree": 0}}, "PBEsol against r²SCAN+rVV10": {"on_each_member's_sign": {"agree": 3, "disagree": 0}, "on_each_pair's_order": {"agree": 3, "disagree": 0}, "mean_difference": 4.33, "mean_absolute_difference_as_percent_of_the_mean_size": 8.5, "mean_absolute_difference_in_changes_between_members_as_percent_of_their_mean_size": 16.8}, "LDA against r²SCAN+rVV10": {"on_each_member's_sign": {"agree": 3, "disagree": 0}, "on_each_pair's_order": {"agree": 3, "disagree": 0}, "mean_difference": -4.8, "mean_absolute_difference_as_percent_of_the_mean_size": 9.4, "mean_absolute_difference_in_changes_between_members_as_percent_of_their_mean_size": 11.9}}}, {"quantity": "the gap, in eV", "methods_and_checks": [{"for": ["n = 0"], "about": "DFT in VASP at 0 K, in small ordered cells, from structures that the learned potential PET-MAD proposed. Each functional has its own relaxations, but for the hybrids and any G₀W₀, which are on the r²SCAN+rVV10 structures. Of the checks against measurements that bear on such cells, HSE06 passed 1 and missed none, as the members' records say."}, {"for": ["n = 1 in 16 formula units, Ti₁₅PbO₃₀F₂", "n = 1 in 8 formula units, Ti₇PbO₁₄F₂"], "about": "DFT in VASP at 0 K, in small ordered cells, from structures that the learned potential PET-MAD proposed. Each functional has its own relaxations, but for the hybrids and any G₀W₀, which are on the r²SCAN+rVV10 structures. Of the checks against measurements that bear on such cells, HSE06 passed 1 and missed none, as the members' records say. A doped cell is one arrangement in one shape of cell, either of which can decide the sign of a change."}], "members": [{"member": "n = 0", "r²SCAN+rVV10": 2.55, "PBEsol": 2.14, "LDA": 2.11, "HSE06": 3.69, "dielectric-dependent hybrid": 3.5, "G₀W₀": 3.91}, {"member": "n = 1 in 16 formula units, Ti₁₅PbO₃₀F₂", "r²SCAN+rVV10": 2.07, "PBEsol": 1.75, "LDA": 1.66, "HSE06": 2.94, "dielectric-dependent hybrid": 2.99}, {"member": "n = 1 in 8 formula units, Ti₇PbO₁₄F₂", "r²SCAN+rVV10": 2.42, "PBEsol": 2.03, "LDA": 1.97, "HSE06": 3.31, "dielectric-dependent hybrid": 3.41}], "agreement": {"margin": 0.02, "all methods": {"on_each_member's_sign": {"agree": 3, "disagree": 0}, "on_each_pair's_order": {"agree": 3, "disagree": 0}}, "PBEsol against r²SCAN+rVV10": {"on_each_member's_sign": {"agree": 3, "disagree": 0}, "on_each_pair's_order": {"agree": 3, "disagree": 0}, "mean_difference": -0.373, "mean_absolute_difference_as_percent_of_the_mean_size": 15.9, "mean_absolute_difference_in_changes_between_members_as_percent_of_their_mean_size": 18.7}, "LDA against r²SCAN+rVV10": {"on_each_member's_sign": {"agree": 3, "disagree": 0}, "on_each_pair's_order": {"agree": 3, "disagree": 0}, "mean_difference": -0.433, "mean_absolute_difference_as_percent_of_the_mean_size": 18.5, "mean_absolute_difference_in_changes_between_members_as_percent_of_their_mean_size": 8.3}, "HSE06 against r²SCAN+rVV10": {"on_each_member's_sign": {"agree": 3, "disagree": 0}, "on_each_pair's_order": {"agree": 3, "disagree": 0}, "mean_difference": 0.967, "mean_absolute_difference_as_percent_of_the_mean_size": 41.2, "mean_absolute_difference_in_changes_between_members_as_percent_of_their_mean_size": 56.3}, "dielectric-dependent hybrid against r²SCAN+rVV10": {"on_each_member's_sign": {"agree": 3, "disagree": 0}, "on_each_pair's_order": {"agree": 3, "disagree": 0}, "mean_difference": 0.953, "mean_absolute_difference_as_percent_of_the_mean_size": 40.6, "mean_absolute_difference_in_changes_between_members_as_percent_of_their_mean_size": 14.6}}}]}